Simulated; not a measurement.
{"formula": "Cd3BeSe4", "space_group": "P-43m", "property": "point defect", "of": {"defect": "In on Cd's site"}, "method": {"name": "r²SCAN+rVV10 supercell at one k-point, searched from several starting structures in PBEsol, corrected for its size, and set against HSE06's band edges", "program": "VASP 6.6.1, with our DFT code for the band edges and the permittivity, and pydefect 0.10.1 for the correction"}, "notes": ["Charges from +1 to −1 were calculated, in a supercell of 48 atoms whose images lie 10.1 Å apart. There, at one mean-value k-point, away from Γ, VASP relaxed twelve defect structures with PBEsol, and then, with r²SCAN+rVV10, the best at each charge that the defect held. A relaxation stops, often at its first step in the second functional, once it is predicted to gain under 4 meV more in the first or 8 meV in the second, and that gain is counted. One that runs out of steps may have up to 50 meV left. The size correction (after Kumagai and Oba) uses a static permittivity of 9.6.", "Only the nearest neighbours are listed, so longer bonds may be left out.", "The remaining notes are on the crystal's structure and ground state.", "The gap in r²SCAN+rVV10 is typically 20 to 30% too narrow, by our tests."], "caution": "Some of these results are doubtful; see the notes after them.", "structure": {"cell": {"a": 5.855}, "sites": [["Cd", "3c", 0, 0.5, 0.5], ["Be", "1a", 0, 0, 0], ["Se", "4e", 0.2238, 0.2238, 0.2238]], "relaxed_in": "r²SCAN+rVV10", "starting_structure": "a calculated one from the Alexandria database"}, "values": {"host_band_gap_eV": 2.12, "stable_charges": [1, 0], "transition_levels": [{"charges": "+1/0", "above_valence_band_eV": 2.1, "below_conduction_band_eV": 0.02, "kind": "shallow donor"}], "formation_energy_with_fermi_level_at_valence_band_top_eV": {"+1": -1.3, "0": 0.8, "-1": 3.32}, "formation_energy_with_fermi_level_in_mid_gap_eV": -0.24, "growth_for_these_energies": {"favours_the_defect": "most", "chemical_potentials_from_elements_at_0_K_eV": {"In": 0.0, "Cd": -0.14}, "in_equilibrium_with": ["the phases into which the crystal would decompose, in its place", "solid CdSe from the Materials Project", "solid InSe from the Materials Project"]}}, "ground_state": {"method": "r²SCAN+rVV10", "program": "our DFT code", "energy_above_hull_meV_per_atom": 37, "magnetic_order": "none"}, "notes_on_the_results": {"notes": ["Aligned by the mean electrostatic potential, HSE06's valence-band top lies 0.27 eV below r²SCAN+rVV10's, and its conduction-band bottom 0.22 eV above r²SCAN+rVV10's, whose gap is 1.63 eV with the supercell's settings. Unless it is said below, a deep level stays put while those edges move, so its depth changes by that edge's shift.", "The level (+1/0) is shallow: no deeper state of its electron was found by a search that began in PBEsol, and a hydrogen-like model with a calculated band mass of 0.15 free-electron masses binds it by roughly 0.022 eV. No negative state was found to be stable in the gap (though the crossing (+1/−1) lies only 0.19 eV inside the conduction band).", "At a charge of +1, it has 4 Se at 2.58 Å, where Cd had 4 Se at 2.64 Å.", "At a charge of −1 it or the atoms near it can rearrange, but the best such structure that was found misses being stable by 0.40 eV where it comes nearest: it has 4 Se at 2.77 to 3.28 Å and 2 Cd at 3.07 to 3.14 Å, where Cd had 4 Se at 2.64 Å, and lies 1.1 Å off the site.", "These energies put the crystal 37 meV per atom above its competing phases of other formulas, so it is taken as level with them, which narrows the chemical potentials' range or fixes them.", "With the Fermi level less than 1.30 eV above the valence-band top its energy is below zero, so it would form until it had pushed the Fermi level back."], "on_the_method": {"known_error": "Twenty donors' levels were 0.15 eV from measured ones on average, but the seven deeper than 0.1 eV were 0.4 off and the worst 1.4; formation energies were 0.5 eV off for Schottky and Frenkel pairs, nearly all in halides, and a like calculation of neutral oxygen vacancies was 0.8 eV off."}}, "run_times": {"this_property": ["Our DFT code, r²SCAN single point, 2 runs (8 atoms): 6 s (54 k-points) and 11 s (256 k-points) on 4 vCPUs (AMD EPYC).", "Our DFT code, r²SCAN single point with band energies, 2 runs (8 atoms, 54 k-points): 7 s (bands at 6 k-points) and 8 s (bands at 19 k-points) on 4 vCPUs (AMD EPYC).", "Our DFT code, HSE06 single point with band energies (8 atoms, 54 k-points, bands at 1 k-point): 24 s on 16 vCPUs (AMD EPYC).", "Our DFT code, r²SCAN single point with band energies (8 atoms, 5×5×5 k-mesh, bands at 4 k-points): 7 s on 4 vCPUs (AMD EPYC).", "Our DFT code, r²SCAN DFPT Γ-point phonons, permittivity and Born charges with their ground state (8 atoms, 5×5×5 k-mesh, further k-points of its own for the field's response): 39 s on 16 vCPUs (AMD EPYC).", "pydefect, finite-size charge corrections, 15 runs: 2 to 4 s each on 4 vCPUs (AMD EPYC), summing to 40 s.", "Its runs, timed or not, include those on the perfect crystal, and any on an element, but not those behind its hull of competing phases."]}}